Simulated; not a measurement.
{"formula": "La2TiS5", "space_group": "Pnma", "property": "relaxed structure and formation energy", "method": {"name": "r²SCAN", "program": "dft", "known_error": "On compounds other than oxides and halides in our tests, it missed measured formation enthalpies by 0.06 eV per atom and volumes by 1.6% on average. Its competing phases and elements may have used any of our builds. Put on one zero, their energies agreed within 0.13 meV per atom in nine of ten, but about one magnetic run in fifty ended in another state."}, "notes": ["A learned potential took the relaxation's first steps, and DFT finished it. No distortion of lower symmetry was looked for, except any that an order of spins or orbitals brings, so the crystal may be unstable against one.", "The hull is built from a list of measured and predicted phases of these elements, in the same method. Most of those were relaxed by a learned potential and then loosely by DFT, which in a few left the potential's cell as it was.", "In our tests the cohesive energies of 22 transition metals missed by 0.4 eV per atom on average, and a compound carries its elements' errors in proportion.", "A label such as S1 counts that element's sites, in the structure's order.", "Our list of phases has no other structure of this formula, so none was compared."], "structure": {"cell": {"a": 11.31, "b": 8.161, "c": 7.338}, "sites": [["La", "8d", 0.1696, 0.0017, 0.0733], ["Ti", "4c", 0.0096, 0.25, 0.5744], ["S", "4c", 0.0077, 0.25, 0.933], ["S", "4c", 0.1907, 0.25, 0.3771], ["S", "4c", 0.2988, 0.25, 0.859], ["S", "8d", 0.0633, 0.5304, 0.6775]], "relaxed_in": "r²SCAN", "before_relaxation": {"source": "a calculated one from the Alexandria database", "space_group": "Pnma", "cell": {"a": 11.295, "b": 8.165, "c": 7.325}, "sites": [["La", "8d", 0.1695, 0.0011, 0.074], ["Ti", "4c", 0.0101, 0.25, 0.575], ["S", "4c", 0.008, 0.25, 0.933], ["S", "4c", 0.1912, 0.25, 0.3762], ["S", "4c", 0.2981, 0.25, 0.8597], ["S", "8d", 0.0625, 0.5308, 0.6781]]}}, "values": {"formation_energy_eV_per_atom": -2.118, "energy_above_hull_meV_per_atom": 17, "cohesive_energy_eV_per_atom": 5.53, "band_gap_eV": 1.04, "gap_is_direct": true, "least_direct_gap_eV": 1.04, "density_g_per_cm3": 4.77, "volume_Å3_per_atom": 21.17, "magnetic_order": "none", "dimensions_of_bonding": 3, "is_polar": false, "nearest_neighbours_Å": {"Ti–S": 2.43, "La–S": 2.87}, "neighbours": {"La": "9 S at 2.87 to 3.22 Å", "Ti": "7 S at 2.43 to 2.70 Å", "S1": "1 Ti at 2.63 Å and 4 La (2 at 2.87 and 2 at 2.92 Å)", "S2": "1 Ti at 2.51 Å and 4 La (2 at 2.96 and 2 at 3.02 Å)", "S3": "1 Ti at 2.43 Å and 4 La (2 at 2.95 and 2 at 2.96 Å)", "S4": "2 Ti at 2.49 and 2.70 Å (109° apart) and 3 La (1 at 3.13, 1 at 3.15 and 1 at 3.22 Å)"}, "shortest_distances_of_other_pairs_Å": {"La–Ti": 3.87, "La–La": 3.98}, "lowest_mixture_of_other_formulas": [{"formula": "La2S3", "space_group": "Pnma", "share_of_atoms": 0.625, "formation_energy_eV_per_atom": -2.517, "structure_is_from": "the Materials Project"}, {"formula": "TiS2", "space_group": "P-3m1", "share_of_atoms": 0.375, "formation_energy_eV_per_atom": -1.498, "structure_is_from": "the Materials Project"}], "energy_above_that_mixture_meV_per_atom": 17}, "notes_on_the_results": {"notes": ["Through its 9 S, La shares faces with 5 La and 1 Ti, edges with 4 Ti, and corners with 8 La and 1 Ti. Through its 7 S, Ti shares faces with 2 La, edges with 8 La and 2 Ti, and corners with 2 La.", "The formation energy is relative to double hcp La, ω-Ti (lower in r²SCAN than its usual form) and orthorhombic S₈.", "No moments survive from a start with parallel spins.", "The band gap is direct, at Γ.", "At its size, the gap in r²SCAN is typically 20 to 40% too narrow, by our tests, and can be under half the real one."]}, "run_times": {"relaxation_and_ground_state": ["The learned potential PET-MAD, first guess at the structure, which DFT may not use (32 atoms): 14 s on 4 vCPUs (AMD EPYC).", "r²SCAN single point, 2 runs (32 atoms): 15 s (72 k-points) and 22 s (18 k-points, spin-polarised) on 16 vCPUs (AMD EPYC).", "r²SCAN relaxation (32 atoms, 18 k-points, 6 steps): 17 s on 16 vCPUs (AMD EPYC).", "r²SCAN single point with band energies, 2 runs (32 atoms, 18 k-points): 11 s (bands at 11 k-points) and 28 s (bands at 60 k-points) on 16 vCPUs (AMD EPYC).", "Together these used 26 vCPU-minutes."]}}